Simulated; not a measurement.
{"formula": "MnGaGe", "space_group": "P4/nmm", "property": "dilute substitutional solute", "of": {"solute": "B", "on_the_site_of": "Ge"}, "method": {"name": "r²SCAN supercell, relaxed in a fixed cell and corrected for its strain", "program": "dft", "known_error": "In pure non-magnetic metals, plain r²SCAN missed 22 measured heats of solution by 0.13 eV on average and up to 0.5, 32 changes of volume by 0.6 Å³ and up to 3.8, with transition metals' the worst, and 18 bindings with a vacancy by 0.07 eV and up to 0.2, and all three heats at saturation were 0.3 to 0.7 eV too high; no compound was checked; no magnet was checked in this functional."}, "notes": ["One atom of B took the place of one of Ge in an antiferromagnetic supercell of 48 atoms that repeats every 10.0 Å, and the atoms were relaxed in the fixed cell.", "The remaining notes are on the crystal's structure and ground state.", "r²SCAN can give a metal moments that are too large, or that the real one lacks, and can choose the wrong order.", "r²SCAN's large moments on Mn made several metals' volumes over 5% too large in our tests."], "structure": {"origin_choice": 2, "cell": {"a": 4.055, "c": 5.904}, "sites": [["Mn", "2a", 0.75, 0.25, 0], ["Ga", "2c", 0.25, 0.25, 0.2995], ["Ge", "2c", 0.25, 0.25, 0.7227]], "relaxed_in": "r²SCAN", "starting_structure": "a calculated one from the Materials Project"}, "values": {"replaces": "Ge", "heat_of_solution_from_its_element_eV": 1.55, "chemical_potential_of_the_replaced_atom_for_that_heat_from_its_element_eV": 0.0, "heat_of_solution_at_saturation_eV": 2.09, "change_of_volume_Å3_per_solute_atom": -12.1}, "ground_state": {"method": "r²SCAN", "program": "dft", "energy_above_hull_meV_per_atom": 41, "magnetic_order": "antiferromagnetic"}, "notes_on_the_results": {"notes": ["Its heat of solution on Ge is 1.55 eV, counted from α-rhombohedral B (space group R-3m). By these energies the host lies above a mixture of other phases, and so can't grow in equilibrium. The conditions that those would set stand in for its growth, and of them the one that favours the solute most is taken, with a chemical potential, counted from the element at 0 K, of 0.00 eV for Ge, in equilibrium with elemental Ge. At saturation the heat on Ge is 2.09 eV, with chemical potentials, counted from the elements at 0 K, of −0.54 eV for B and 0.00 eV for Ge, in equilibrium with elemental Ge, solid MnGa from the Materials Project, solid MnB from the Materials Project and solid MnGa₄ from the Materials Project. The higher the heat at saturation, the less dissolves there. The other elements' sites weren't calculated, and may be cheaper. The host lies 41 meV per atom above its competing phases of other formulas, and is taken as level with them for the chemical potentials, which is a convention: setting them by the host and some of those phases could move a heat by many times that much.", "Relaxing moves the nearest atoms: 5 Ga by 0.11 to 0.47 Å inwards; 4 Mn by 0.11 Å inwards. The B ends 0.26 Å off the site, and as nearest neighbours has 5 Ga at 2.29 to 2.78 Å and 4 Mn at 2.34 Å. By the cell's stress and the host's bulk modulus, each atom of B would shrink the crystal by 12.1 Å³, or 75% of a mean atom's volume. For the fixed cell's strain, 0.03 eV has been taken off its energy there. For a large misfit, larger cells changed the heats by up to 0.2 eV in our three tests, and may change them by more. The B has next to no moment.", "No site between the atoms was calculated, and B usually prefers one in a metal. The cell was relaxed again after the B had been pushed 0.3 Å off its place, so that no symmetry could hold it. That gained no more than 0.02 eV. A lower form may still have been missed. Zero-point motion and the entropy of vibrations are left out."]}, "run_times": {"this_property": ["Choice of a supercell: 3 s on 16 vCPUs (AMD EPYC).", "r²SCAN single point (6 atoms, 1,536 k-points, spin-polarised): 45 s on 4 vCPUs (AMD EPYC).", "r²SCAN single point, 2 runs (6 atoms, 1,536 k-points, spin-polarised): 36 to 40 s each on 4 vCPUs (AMD EPYC).", "r²SCAN single point (48 atoms, 192 k-points, spin-polarised): 4.0 min on 16 vCPUs (AMD EPYC).", "r²SCAN relaxation in a fixed cell, 3 runs (48 atoms, 3×3×3 k-mesh, spin-polarised): from 68 s (4 steps) to 2.3 min (5 steps) on 16 vCPUs (AMD EPYC), summing to 4.7 min.", "Together these used 2.5 vCPU-hours.", "Its runs, timed or not, include those on the perfect crystal, but not any shared ones behind its elements' energies and its competing phases."]}}